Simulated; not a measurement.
{"formula": "La3WN5", "space_group": "I4/mcm", "property": "Bader charges", "method": {"name": "r²SCAN, with Bader's analysis of the density", "program": "our DFT code", "known_error": "In our tests on over 100 crystals, our DFT code's and VASP's mean charges of an element differed by 0.01 e in the median, and by about 0.3 e at most, in perchlorates, where our DFT code's match a calculation with all the electrons."}, "notes": ["Sites are numbered by element in the order of the structure's list, and are given only where an element's atoms differ by 0.05 e or more.", "A Bader charge is not an oxidation state: in a salt it's usually smaller, and in an alloy it also counts how the atoms share the space.", "Our own script averages the atoms' charges, and gives any maximum of the density on a bond between two like atoms of a non-metal or metalloid to those atoms.", "The values leave out spin–orbit coupling."], "caution": "The crystal's structure or ground state is in some doubt; see the notes after the results.", "values": {"mean_charges_e": {"La": 1.91, "W": 2.28, "N": -1.6}, "charges_of_unlike_sites_e": {"La1": 1.97, "La2": 1.87, "N1": -1.7, "N2": -1.57}, "mean_basin_volumes_Å3": {"La": 18.9, "W": 11.6, "N": 14.8}}, "structure": {"cell": {"a": 6.953, "c": 11.781}, "sites": [["La", "4a", 0, 0, 0.25], ["La", "8h", 0.1793, 0.6793, 0], ["W", "4b", 0, 0.5, 0.25], ["N", "4c", 0, 0, 0], ["N", "16l", 0.1493, 0.6493, 0.3462]], "relaxed_in": "r²SCAN", "starting_structure": "a calculated one from the Open Quantum Materials Database"}, "ground_state": {"method": "r²SCAN", "program": "our DFT code", "energy_above_hull_meV_per_atom": 26, "magnetic_order": "none"}, "notes_on_the_results": {"notes": ["The remaining notes are on the crystal's structure and ground state.", "The crystal lies 26 meV per atom above another structure of this formula, one from our own calculations in space group P6_3mc.", "At its size, the gap in r²SCAN is typically 20 to 40% too narrow, by our tests, and can be under half the real one."]}, "run_times": {"this_property": ["Our DFT code, r²SCAN single point with Bader charges (18 atoms, 128 k-points): 21 s on 4 vCPUs (AMD EPYC)."]}}